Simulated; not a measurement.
{"material": "amorphous Si₅₅Mg₄₅ oxynitride with 10% N", "family": "silicate glasses and oxynitrides", "design": {"base": "Si", "second": "Mg", "second_percent": 45, "third": null, "third_percent": 0, "fourth": null, "fourth_percent": 0, "nitrogen": 10}, "nominal_atomic_percent": {"Mg": 18.17, "N": 5.96, "O": 53.65, "Si": 22.21}, "method": "One cell of this glass, which learned potentials quenched from the melt and DFT then relaxed. One cell's values scatter about the glass's. Springs kept the hot anions from pairing. So fast a quench leaves more disorder than a real glass has, and the composition may really crystallise or unmix. VASP then calculated the cells in r²SCAN+rVV10 at one k-point, without spin. A cell counts as relaxed if no force is over 0.15 eV/Å. A learned potential proposes how the ions follow a strain or a field, and directions in which it slides are pinned. That can leave one cell's modulus a fifth too high. The moduli are Voigt's averages, an upper bound. Neighbours are counted within 1.32 times the cation's usual distance to its three nearest anions, and their means are over the cations. The mean bond length averages each kind of bond's median. The formation energy is from the elements' crystals and molecules, whose runs had their own cutoff and k-meshes, with no correction. The electrons' responses are plain r²SCAN's. The spectrum is of independent electrons on a finer mesh, with the empty bands raised by HSE06's shift. Tauc's line is fitted where α is 30,000 to 200,000 per cm, and no gap is given where it ends well below the cells' lowest transitions. The index is at 633 nm, from ε∞ in a finite field, with that spectrum's dispersion.", "check_against_measurements": {"summary": "Against measurements on dense films and bulk glasses of oxides and oxynitrides, this method's mean error, and its root-mean-square error in a change, were: density 1% low and 5% (45 cases); Young's modulus 18% low and 21% (29 cases); index 1% high and 3% (34 cases); dielectric constant κ 3% low and 37% (76 cases); Tauc gap 13% low and 23% (31 cases, and 1 with no value). Over amorphous materials of all sorts, they were 1% high and 2% for 50 bond lengths, and 1% high and 13% for 53 coordination numbers. No formation energy or thermal conductivity was compared.", "properties": {"density": {"bar": "met", "least_change_taken_as_resolved": "12%"}, "Young's modulus": {"bar": "missed, with an error in a change of 21% (23% among films), against a bar of 11% and 64% for predicting no change", "least_change_taken_as_resolved": "26%"}, "refractive index": {"bar": "missed, with an error in a change of 4.1% among films, against a bar of 3.5% and 19% for predicting no change", "least_change_taken_as_resolved": "7%"}, "dielectric constant κ": {"bar": "missed, with an error in a change of 37% (45% among films), against a bar of 15% and 90% for predicting no change", "least_change_taken_as_resolved": "45%"}, "Tauc gap": {"bar": "missed, with an error in a change of 23%, against a bar of 9% and 39% for predicting no change", "least_change_taken_as_resolved": "26%"}, "mean bond length": {"bar": "missed, with an error in a change of 2.7% among films, against a bar of 2% and 22% for predicting no change", "least_change_taken_as_resolved": "4%"}, "mean coordination number": {"bar": "missed, with an error in a change of 13% (15% among films), against a bar of 10% and 69% for predicting no change", "least_change_taken_as_resolved": "17%"}}}, "atoms_in_the_cell": {"Mg": 18, "N": 6, "O": 53, "Si": 22}, "density_g_per_cm3": 2.699, "youngs_modulus_gpa": 100.469, "mean_coordination": 4.3, "mean_bond_length_angstrom": 1.828, "formation_energy_ev_per_atom": -2.778, "static_dielectric_constant": 6.79, "refractive_index": 1.611, "tauc_gap_ev": 5.598, "bulk_modulus_gpa": 73.32, "shear_modulus_gpa": 39.504, "electronic_dielectric_constant": 2.556, "hse06_gap_between_levels_at_gamma_ev": 4.184, "failures": [], "structure_from_the_learned_potential": {"cubic_cell_side_angstrom": 10.74, "positions_angstrom": {"Mg": [[4.334, 0.107, 4.834], [7.768, 2.071, 1.365], [7.608, 0.968, 4.198], [9.224, 3.126, 6.028], [4.505, 8.178, 0.001], [2.882, 7.762, 2.365], [5.636, 6.321, 2.841], [9.306, 8.868, 1.548], [4.961, 4.198, 8.587], [7.99, 8.185, 4.008], [2.103, 2.198, 4.04], [5.463, 10.473, 7.455], [3.037, 8.568, 7.102], [0.593, 0.042, 10.158], [7.823, 3.678, 9.216], [1.782, 0.976, 6.818], [8.085, 0.879, 8.863], [3.474, 5.467, 0.536]], "N": [[6.494, 2.467, 2.946], [7.244, 3.317, 5.422], [2.651, 4.976, 5.084], [7.369, 5.077, 2.857], [5.655, 10.666, 3.229], [10.055, 5.008, 1.879]], "O": [[1.568, 3.845, 2.942], [9.342, 1.226, 5.529], [10.127, 10.061, 7.222], [7.291, 9.971, 8.143], [0.363, 3.672, 9.493], [4.797, 0.516, 9.294], [1.786, 2.625, 5.884], [4.752, 3.828, 6.628], [9.694, 1.238, 9.937], [5.289, 6.357, 0.299], [8.166, 3.702, 0.443], [2.045, 9.204, 3.097], [6.241, 7.452, 4.423], [0.913, 1.349, 8.448], [7.445, 8.898, 2.185], [1.269, 6.461, 3.099], [0.481, 8.789, 9.487], [0.043, 7.481, 0.923], [9.541, 7.538, 3.059], [5.548, 1.188, 6.12], [3.992, 8.763, 8.953], [9.151, 2.735, 8.034], [2.481, 10.521, 10.396], [2.352, 0.074, 5.137], [8.162, 9.756, 5.156], [6.439, 2.68, 8.103], [4.563, 6.477, 6.242], [6.834, 7.649, 6.956], [3.897, 1.829, 3.653], [0.857, 0.879, 3.252], [8.94, 1.17, 2.64], [3.321, 4.592, 9.523], [4.834, 8.139, 2.189], [5.558, 9.834, 0.57], [1.059, 6.249, 9.425], [2.593, 7.499, 0.384], [9.18, 7.914, 8.097], [10.629, 4.4, 5.671], [10.698, 9.713, 4.726], [6.932, 7.806, 9.552], [4.75, 1.532, 1.089], [1.785, 4.635, 7.613], [4.764, 9.072, 6.074], [6.601, 5.173, 9.142], [1.685, 4.608, 0.557], [3.564, 5.764, 2.544], [0.179, 2.376, 1.327], [7.025, 1.171, 10.52], [10.494, 10.387, 1.205], [5.266, 4.756, 4.274], [7.988, 6.24, 0.513], [1.169, 8.093, 7.07], [3.094, 10.573, 7.609]], "Si": [[1.393, 4.185, 6.123], [10.659, 8.618, 7.868], [10.461, 2.288, 8.944], [1.115, 7.508, 10.405], [9.556, 10.387, 5.681], [1.334, 10.205, 4.041], [7.61, 8.375, 8.174], [5.15, 1.501, 2.714], [5.638, 7.694, 5.872], [10.562, 6.571, 2.336], [6.711, 6.342, 10.246], [0.611, 3.92, 1.534], [8.342, 4.943, 1.498], [3.413, 10.293, 9.165], [1.659, 4.703, 9.268], [2.313, 5.23, 3.453], [5.538, 0.637, 0.001], [6.7, 3.877, 3.864], [5.9, 9.39, 2.18], [4.294, 4.996, 5.553], [6.087, 2.697, 6.495], [10.431, 0.994, 2.09]]}}, "structure_relaxed_by_dft": {"cubic_cell_side_angstrom": 10.693, "positions_angstrom": {"Mg": [[4.309, 0.112, 4.825], [7.74, 2.08, 1.348], [7.541, 0.912, 4.163], [9.207, 3.134, 5.962], [4.502, 8.146, 0.016], [2.872, 7.704, 2.343], [5.611, 6.298, 2.803], [9.239, 8.795, 1.518], [4.98, 4.126, 8.583], [7.961, 8.117, 3.997], [2.076, 2.173, 4.032], [5.405, 10.426, 7.429], [3.023, 8.504, 7.083], [0.571, 0.047, 10.108], [7.875, 3.74, 9.142], [1.725, 0.942, 6.796], [7.959, 0.964, 8.798], [3.497, 5.431, 0.533]], "N": [[6.47, 2.48, 2.932], [7.228, 3.342, 5.409], [2.65, 4.915, 5.072], [7.344, 5.078, 2.828], [5.63, 10.643, 3.226], [10.033, 4.98, 1.867]], "O": [[1.567, 3.8, 2.918], [9.28, 1.226, 5.489], [10.119, 10.023, 7.17], [7.243, 9.961, 8.095], [0.345, 3.658, 9.5], [4.744, 0.547, 9.257], [1.67, 2.59, 5.856], [4.752, 3.785, 6.626], [9.598, 1.234, 9.869], [5.3, 6.326, 0.34], [8.142, 3.705, 0.421], [2.039, 9.145, 3.068], [6.199, 7.412, 4.394], [0.935, 1.342, 8.461], [7.4, 8.845, 2.184], [1.284, 6.419, 3.106], [0.496, 8.75, 9.433], [0.074, 7.45, 0.928], [9.505, 7.497, 3.048], [5.552, 1.175, 6.095], [3.994, 8.727, 8.918], [9.155, 2.767, 7.956], [2.454, 10.45, 10.38], [2.328, 0.07, 5.113], [8.104, 9.697, 5.137], [6.48, 2.64, 8.081], [4.54, 6.439, 6.24], [6.81, 7.611, 6.927], [3.883, 1.859, 3.688], [0.853, 0.862, 3.216], [8.883, 1.15, 2.627], [3.341, 4.568, 9.476], [4.797, 8.111, 2.187], [5.513, 9.811, 0.578], [1.056, 6.213, 9.376], [2.612, 7.445, 0.368], [9.135, 7.896, 8.074], [10.572, 4.459, 5.611], [10.624, 9.66, 4.672], [6.885, 7.81, 9.52], [4.676, 1.553, 1.105], [1.771, 4.566, 7.6], [4.732, 9.033, 6.044], [6.588, 5.17, 9.095], [1.711, 4.572, 0.541], [3.563, 5.714, 2.53], [0.165, 2.347, 1.294], [6.96, 1.193, 10.494], [10.424, 10.317, 1.179], [5.251, 4.744, 4.266], [8.003, 6.251, 0.492], [1.166, 8.015, 7.016], [3.066, 10.516, 7.572]], "Si": [[1.362, 4.171, 6.102], [10.622, 8.571, 7.82], [10.413, 2.282, 8.909], [1.131, 7.474, 10.352], [9.5, 10.341, 5.646], [1.321, 10.143, 4.011], [7.567, 8.369, 8.137], [5.116, 1.527, 2.722], [5.608, 7.655, 5.848], [10.538, 6.539, 2.336], [6.702, 6.337, 10.206], [0.616, 3.885, 1.507], [8.326, 4.941, 1.48], [3.378, 10.249, 9.136], [1.664, 4.664, 9.261], [2.318, 5.175, 3.443], [5.475, 0.661, 0.019], [6.688, 3.887, 3.852], [5.862, 9.362, 2.185], [4.285, 4.954, 5.551], [6.099, 2.679, 6.468], [10.37, 0.97, 2.067]]}}, "run_times": ["melt and quench on the learned potential PET-MAD-S 1.6 (with VASP's single points, to correct its pressure), 6 runs (99 atoms): 2,606 to 4,234 s each on 4 vCPUs (Intel Xeon).", "r²SCAN+rVV10 relaxation in VASP, 6 runs (99 atoms): 233 to 387 s each on 16 vCPUs (AMD EPYC, Intel Xeon).", "r²SCAN response to a field in VASP, 4 runs (99 atoms): 833 to 1,129 s each on 16 vCPUs (AMD EPYC).", "r²SCAN+rVV10 force constants in VASP, 4 runs (99 atoms): 323 to 405 s each on 16 vCPUs (AMD EPYC, Intel Xeon).", "r²SCAN+rVV10 elastic constants in VASP, 6 runs (99 atoms): 532 to 994 s each on 16 vCPUs (AMD EPYC, Intel Xeon).", "HSE06 levels in VASP, 4 runs (99 atoms): 125 to 152 s each on 16 vCPUs (AMD EPYC, Intel Xeon).", "r²SCAN optical spectrum in VASP, 4 runs (99 atoms): 346 to 646 s each on 16 vCPUs (AMD EPYC, Intel Xeon)."]}